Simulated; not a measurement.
{"fragment": "Al(CH3CH(CH2)CH3)(Me-amd)", "formula": "AlC8H18N2", "abbreviations": {"CH3CH(CH2)CH3": "isobutyl, C4H9", "Me-amd": "N,N'-dimethylacetamidinate, C4H9N2"}, "face": "η₂-CuAl(001)", "about": "Part of a network of reactions for the thermal atomic layer deposition of CuAl on itself. The slab was cut from the crystal at rev-vdW-DF2's lattice (a = 12.064, b = 4.085, c = 6.914 Å), and is 11.3 Å thick, with its lowest 70% of atoms held and Al and Cu outermost. That cell is monoclinic, with β = 124.9°. In rev-vdW-DF2 it had the lowest surface energy of 43 endings of 6 low-index faces that aren't polar, each in its smallest cell, at chemical potentials midway between those of the film's equilibria with its two neighbouring solids. In rev-vdW-DF2's tests of this slab with Cl, CO and an adatom, a finer k-mesh than the energies' moved an energy of adsorption by up to 0.02 eV (1.6%), a wider cell (where the site was the same) by 0.01 eV (1.1%), and more held layers by 0.05 eV (3.6%), where the percentages are of those energies' mean size. The film is taken to be this form of the crystal, though it may grow in another, or be amorphous.", "method": "Plane-wave PAW DFT. rev-vdW-DF2 made the structures and vibrations, from starts that learned potentials proposed, and r²SCAN+rVV10, optB88-vdW and RPBE are single points on those structures. optB88-vdW is close kin to rev-vdW-DF2, so their agreement shows little, and RPBE has no dispersion, so it binds large fragments too weakly. A star marks what is adsorbed. Each fragment is alone in its cell on a clean face, where a film that grows is crowded and rough. Energies are electronic, with no zero-point energy unless they say so. The slab is Al72Cu66, with its lowest 96 atoms held, in a cell of 1.48 nm² by 30 Å, with a dipole correction. Its k-mesh is 2×2 shifted for structures and 3×3 shifted for energies, which are extrapolated from a Gaussian smearing of 0.2 eV. Each energy had a search for lower electronic states. rev-vdW-DF2's also tested for a magnet, and the other methods have spin only where it found one. Free molecules and solids were relaxed in rev-vdW-DF2 too, in cells and meshes of their own, and each method has one cutoff for them and the slab. Atoms count as bonded within 1.22 times the sum of their covalent radii plus 0.1 Å, and hollows of different stacking aren't told apart. Wavenumbers are with the slab held still, so by the reduced mass the stretch of a bond to one of its atoms is too low, by up to about half where that atom is much the lighter.", "search": "The learned potential PET-MAD relaxed 112 starts, which were made by docking it at random sites. It then tried 96 changes to the lowest. Another learned potential relaxed 144 more starts. DFT relaxed 4 of the proposed structures.", "known_errors": ["Against 9 binding energies of H, O and small molecules on Ru, Rh and Ir, derived from measurements, the mean absolute error was 0.33 eV (29% of the mean size) in rev-vdW-DF2, 0.49 (43%) in r²SCAN+rVV10, 0.33 (29%) in optB88-vdW and 0.29 (25%) in RPBE. In rev-vdW-DF2, all of them were too strong. RPBE's error is mostly that of NH₃ and two alkanes, which it binds too weakly or not at all. In rev-vdW-DF2, 7 differences between them of over 0.2 eV (0.61 on average) were 25% off, and 100% had the right sign. So rev-vdW-DF2 missed our pass mark (0.2 eV and 25%, with differences under 50% off and 85% right in sign). Trends between faces are barely tested. No measured case had a halogen, a precursor or a large ligand, or was on Mo or a compound.", "In all 26 whole reactions that were checked against tabulated enthalpies (of metal halides, carbonyls and RuO₄), all four methods put the way from the gaseous precursor to the film too far uphill, by a mean 1.6 to 1.9 eV a molecule (47% to 57% of the mean size). Their spread doesn't show this error, and how it's shared among the steps is unknown.", "A random 75 early fragments were searched again, about three times as hard and from another seed. In rev-vdW-DF2 that found a state over 0.1 eV lower (3% of a mean formation energy) in 6 of them, by at most 0.8 eV. The larger ones among them had had about 50 to 65 starts on PET-MAD, where later ones have 112."], "first_starts_that_became_something_else_on_PET-MAD": {"Al(CH3CH(CH2)CH3)(CH3CNCH3)(CH3N)*": 2}, "formation_energy_eV": {"reaction": "Al(solid) + 8 CH4(g) + 2 NH3(g) → Al(CH3CH(CH2)CH3)(Me-amd)* + 10 H2(g)", "rev-vdW-DF2": 3.74, "r²SCAN+rVV10": 4.53, "optB88-vdW": 3.27, "RPBE": 7.1, "range": "3.83 eV, 82% of their mean size (1.26 eV without RPBE)", "signs": "agree"}, "in_rev-vdW-DF2": {"bonded": "Al to 2 Al and 1 Cu; N to 1 Al (×2); C to 1 Al", "bonds_to_the_slab_Å": {"Al1–Cu(s)": [2.42], "Al1–Al(s)": [2.89, 2.9], "N19–Al(s)": [1.98], "C20–Al(s)": [2.08], "N25–Al(s)": [1.98]}, "own_bonds_Å": {"Al1–C2": 1.99, "C2–C5": 1.54, "C5–C7": 1.53, "C5–C11": 1.53, "Al1–N19": 1.97, "C15–N19": 1.48, "Al1–C20": 2.53, "N19–C20": 1.55, "C20–C21": 1.52, "Al1–N25": 1.97, "C20–N25": 1.55, "N25–C26": 1.48}, "bader_charge_e": -1.03, "bader_charges_e": {"Al1": 2.14, "C2": -0.66, "C5": 0.09, "C7": 0.01, "C11": 0.01, "C15": 0.31, "N19": -1.48, "C20": -0.08, "C21": 0.02, "N25": -1.48, "C26": 0.31}, "work_function_eV": {"clean": 4.1, "with_it": 3.64}, "d_band_centre_of_the_bonded_atoms_when_clean_eV": -3.42, "largest_move_of_a_slab_atom_Å": 0.45, "poses_and_their_eV_above_it_on_the_structures_mesh": [["Al to 2 Al and 1 Cu; N to 1 Al (×2); C to 1 Al", 0.0], ["Al to 2 Al and 1 Cu; N to 1 Al (×2)", 0.7]], "structure_Å": "Al1 0.00 0.00 2.17; C2 0.82 0.40 3.93; H3 0.61 1.46 4.14; H4 0.22 -0.17 4.67; C5 2.31 0.11 4.16; H6 2.55 0.31 5.23; C7 3.20 1.03 3.32; H8 4.27 0.85 3.52; H9 2.99 2.09 3.53; H10 3.02 0.86 2.25; C11 2.65 -1.36 3.89; H12 2.46 -1.62 2.83; H13 3.70 -1.58 4.09; H14 2.03 -2.04 4.51; C15 -2.50 1.57 2.88; H16 -2.44 1.23 3.93; H17 -1.99 2.54 2.82; H18 -3.56 1.73 2.63; N19 -1.85 0.64 1.94; C20 -2.38 -0.82 1.90; C21 -3.26 -1.12 3.10; H22 -3.60 -2.17 3.07; H23 -4.17 -0.50 3.06; H24 -2.78 -0.95 4.08; N25 -1.06 -1.65 1.95; C26 -1.01 -2.77 2.89; H27 -0.01 -3.23 2.83; H28 -1.75 -3.55 2.64; H29 -1.17 -2.47 3.94; Cu(s) 0.68 0.22 -0.14; Al(s) -0.26 -2.12 0.20; Al(s) -1.49 1.50 0.19; Al(s) -3.46 -1.19 0.17"}, "run_times": ["a search for a fragment's poses with the learned potential PET-MAD (167 atoms): 1,518 s on 16 vCPUs (AMD EPYC).", "relaxations with a learned potential, and not DFT (167 atoms): 47 s on one shared H100.", "rev-vdW-DF2 relaxation of a slab, 5 runs (138 to 167 atoms): 83 to 1,043 s each on 16 vCPUs (AMD EPYC, Intel Xeon).", "rev-vdW-DF2 single point on a slab, with a search for lower electronic states, 2 runs (138 atoms): 58 to 892 s each on 16 vCPUs (AMD EPYC, Intel Xeon).", "r²SCAN+rVV10 single point on a slab, with a search for lower electronic states, 2 runs (138 to 167 atoms): 311 to 538 s each on 16 vCPUs (AMD EPYC, Intel Xeon).", "optB88-vdW single point on a slab, with a search for lower electronic states, 2 runs (138 to 167 atoms): 109 to 238 s each on 16 vCPUs (AMD EPYC, Intel Xeon).", "RPBE single point on a slab, with a search for lower electronic states, 2 runs (138 to 167 atoms): 94 to 166 s each on 16 vCPUs (AMD EPYC, Intel Xeon).", "a run of the DFT code that needed more memory (167 atoms): 719 s on 16 vCPUs (AMD EPYC).", "rev-vdW-DF2 single point on a slab, with a search for lower electronic states (167 atoms): 339 s on 32 vCPUs (AMD EPYC).", "rev-vdW-DF2 force constants of an adsorbate by finite differences in the DFT code, 5 runs (167 atoms): 1,103 to 4,145 s each on 16 vCPUs (AMD EPYC, Intel Xeon)."]}